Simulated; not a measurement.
{"formula": "Sr3SiCl2", "space_group": "Immm", "property": "refractive index and optical absorption", "method": {"name": "r²SCAN+rVV10 by independent particles, moved to HSE06's gap, without excitons, local fields, phonons or spin–orbit coupling", "program": "dft", "known_error": "In our tests on 54 crystals with direct gaps over 1.2 eV, it missed the refractive index measured below the gap by 3% on average, while Abbe numbers were about a quarter too high, and absorption near the edge was often only half the measured."}, "notes": ["Coordinates of k are in the reciprocal axes of the conventional cell."], "caution": "Some of these results are doubtful; see the notes after them.", "structure": {"cell": {"a": 4.531, "b": 6.138, "c": 13.209}, "sites": [["Sr", "2a", 0, 0, 0], ["Sr", "4i", 0, 0, 0.3466], ["Si", "2d", 0.5, 0, 0.5], ["Cl", "4j", 0.5, 0, 0.1732]], "relaxed_in": "r²SCAN+rVV10", "starting_structure": "a calculated one, made by putting other elements into a structure from the Materials Project or the Crystallography Open Database and relaxing it with the learned potential PET-OMat"}, "values": {"refractive_index_at_long_wavelengths": 3.0, "electronic_permittivity": 9.0, "refractive_index_at_589_nm": 2.7, "refractive_index_at_589_nm_by_polarisation": {"along a": 2.03, "along b": 2.94, "along c": 3.1}, "birefringence_at_long_wavelengths": 0.529, "birefringence_at_589_nm": 1.068, "abbe_number": null, "onset_of_direct_absorption_at_1_per_μm_eV": 0.55, "onset_above_band_gap_eV": 0.15, "onset_of_direct_absorption_at_10_per_μm_eV": 1.16, "direct_absorption_at_589_nm_per_μm": 25, "efficiency_of_an_ideal_solar_cell_0.5_μm_thick_by_direct_absorption_percent": 9.5}, "ground_state": {"method": "r²SCAN+rVV10", "program": "dft", "energy_above_hull_meV_per_atom": 32, "magnetic_order": "none"}, "notes_on_the_results": {"notes": ["Every transition is moved up by 0.35 eV, which makes the least direct gap 0.55 eV, as in HSE06. The band gap in HSE06 is 0.41 eV, and without phonons nothing is absorbed between the two.", "The transition across r²SCAN+rVV10's least direct gap, at the zone-boundary point k = (0, 0, 1), is weak: its Kane energy 2|p|²/m is 0.47 eV, as a mean over polarisations (1.4 along a, 0.00 along b and 0.00 along c). The first transition at that point whose mean Kane energy is 1 eV or more lies 2.16 eV higher.", "Some polarisation reaches 1 per μm at 0.55 eV, and at 0.95 eV all of them do, a spread of 0.40 eV. By axis, it is first reached at 0.55 eV along a, 0.91 eV along b and 0.95 eV along c.", "Up to 8 eV, the mean ε₂, smoothed by 0.1 eV, has peaks of 4.7 at 1.2 eV, 6.4 at 2.1 eV, 6.5 at 3.2 eV and 4.4 at 5.8 eV.", "Light of 589 nm lies above the direct gap, so the index there is the real part of a complex one, which we haven't tested and which can change fast with the wavelength. The mean index doesn't rise from 656 nm to 486, where it is 3.06 and 2.44, so it has no Abbe number.", "Sunlight (AM1.5G) offers 66.9 mA/cm² above the band gap of 0.41 eV, of which a film 500 nm thick on a mirror, with no reflection at its front, absorbs 63.9 by direct transitions. With only the radiative loss of a perfect absorber with that gap, a film's efficiency would be 9.5%. That is as uncertain as the absorption near the edge.", "The shift exceeds the gap that it corrects, so the strength of the absorption near the edge is uncertain.", "Where absorption is strong near so narrow a direct gap, a small error in that gap changes the index greatly, even at long wavelengths. So the index, the permittivity and any birefringence may be far off.", "The onsets share the error of HSE06's gap. In our tests on 27 semiconductors to which it gave under 1 eV, HSE06 missed the measured gap by 0.2 eV on average.", "The remaining notes are on the crystal's structure and ground state.", "In r²SCAN+rVV10, a gap as narrow as this crystal's is often half the real one, or less."]}, "run_times": {"this_property": ["HSE06 single point with band energies, 2 runs (6 atoms, 72 k-points): 18 s (bands at 4 k-points) and 19 s (bands at 1 k-point) on 16 vCPUs (Intel Xeon).", "r²SCAN+rVV10 single point with independent-particle optics (6 atoms, 320 k-points, 160-point k-mesh for the optics, 72 bands, k·p interpolation between the k-points): 2.0 min on 4 vCPUs (Intel Xeon).", "r²SCAN+rVV10 single point with independent-particle optics (6 atoms, 320 k-points, 1 k-point for the optics, 24 empty bands): 50 s on 4 vCPUs (Intel Xeon).", "Together these used 21 vCPU-minutes."]}}